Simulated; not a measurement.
{"property": "energy of a planar fault in a random alloy", "host": "ZnSe", "host_structure": "zinc-blende", "alloy": "Zn(1−x)Cd(x)Se at x = 0.5", "fault": "intrinsic stacking fault on (1 1 1)", "series": ["The intrinsic stacking fault on (1 1 1) in zinc-blende Zn(1−x)Cd(x)Se"], "definition": "The energy is the excess over the same cell before it slips, for each unit of area. It's the mean over six planes, each slipped in turn in its three directions, with no atoms changing places, and so with no segregation. The alloy is taken as random, in the host's structure, and needn't be stable so.", "method": "r²SCAN, with plane waves and PAW, in a leaning periodic cell of 144 atoms with no vacuum, and one fault in its 20 Å. The cell is a special quasirandom one of our own making, with as many guests in each plane, annealed so that their pairs, and the changes in those on slipping, are near a random alloy's. Its volume and atoms were relaxed. After each slip the atoms and the cell's height relaxed again. The plane waves faded out smoothly about a cutoff of 450 eV, with Gaussian smearing of 0.02 eV, and energies are taken to zero width. It was relaxed on 2×2×1 k-points, and its energy is on 3×3×1. The DFT code's search for lower electronic states ran on each final structure, and included magnetic ones. HSE06 and PBEsol repeated every slip as single points on r²SCAN's structures, at 300 and 300 eV. The structures were scaled by 0.994 for PBEsol, which brings the pure host to that functional's own volume. HSE06 took the coarser mesh, and its energies add r²SCAN's change from that to the finer one. There is no spin–orbit coupling, and no vibration or temperature. r²SCAN took 3 such cells, from different seeds, and the energy is their mean. The other methods took the first alone, and add r²SCAN's change from that to the mean. The details below are the first's.", "known_errors": "The changes from the pure host missed their check against six measured alloys, of Cu, Ag, Ni and Ge. All fell, as measured, but five fell too far, and the median error was 91% (19 mJ/m²). In Cu that can take the energy below zero, where the measured ones stay positive. The one semiconductor was GeSi, whose measured change is within its own error. Real alloys needn't be random. Denser k-meshes moved three metallic alloys' energies by about 2 mJ/m² or less, which is up to a third of a small one. Six pure metals in this short cell were within 3 mJ/m² of their own records, which is 16% for Ag. Dilute cells from different seeds can be alike, and then understate the error.", "fault_energy_mJ_per_m2": {"r2SCAN": 5.5, "HSE06": 3.8, "PBEsol": 8.3}, "agreement": "The methods agree on the sign. They span 4.5, or 77% of their mean size.", "by_cell_r2SCAN_mJ_per_m2": [6.4, 4.8, 5.2], "by_slip_mJ_per_m2": {"r2SCAN": [3.7, 7.4, 11.0, 6.2, 13.3, 10.2, 7.5, 6.6, 6.5, 5.2, 8.3, 5.5, 10.4, 3.0, -1.9, 4.1, 0.5, 8.5], "HSE06": [2.5, 5.2, 9.0, 4.6, 10.8, 8.3, 5.5, 5.1, 5.1, 3.7, 6.2, 4.0, 8.0, 1.3, -2.8, 2.5, -0.6, 6.6], "PBEsol": [7.0, 10.4, 13.6, 9.2, 15.8, 12.9, 10.1, 9.3, 9.3, 7.8, 10.5, 8.2, 12.5, 6.0, 1.6, 7.1, 4.0, 11.1]}, "standard_deviation_of_single_slips_r2SCAN_mJ_per_m2": 3.7, "at_the_fault_r2SCAN": {"on_the_coarser_mesh_mJ_per_m2": 6.4, "expansion_along_the_normal_ang": 0.01, "bonds_across_a_plane": {"Cd–Se": {"count": 18.0, "mean_ang": 2.643}, "Se–Zn": {"count": 18.0, "mean_ang": 2.472}}}, "before_the_slip_r2SCAN": {"a_ang": 5.896, "a_over_the_host's": 1.0404, "bonds_in_the_cell": {"Cd–Se": {"count": 144.0, "mean_ang": 2.641}, "Se–Zn": {"count": 144.0, "mean_ang": 2.472}}, "mean_bader_charges_e": {"Zn": 0.84, "Cd": 0.81, "Se": -0.83}, "cell_ang": [[12.507, -7.221, 0.0], [0.0, 14.442, 0.0], [0.0, 0.0, 20.424]], "atoms_ang": ["Zn 2.083 1.247 0.449", "Cd 4.156 4.831 0.419", "Cd 6.274 1.179 0.483", "Cd 8.423 4.769 0.491", "Zn 10.466 1.122 0.352", "Cd 0.007 12.026 0.425", "Zn 2.015 8.365 0.285", "Cd 4.123 -2.374 0.438", "Cd 6.235 8.399 0.375", "Zn 8.368 -2.413 0.475", "Zn 10.466 -5.973 0.511", "Zn -0.047 4.849 0.411", "Se 2.272 1.174 2.914", "Se 4.351 4.707 3.054", "Se 6.270 1.201 3.153", "Se 8.353 4.761 3.147", "Se 10.282 1.321 2.814", "Se 0.007 12.214 3.064", "Se 2.067 8.454 2.766", "Se 4.176 -2.272 3.084", "Se 6.215 8.209 3.001", "Se 8.160 -2.396 2.921", "Se 10.433 -6.161 2.974", "Se -0.006 4.861 2.856", "Zn 4.213 2.385 3.852", "Zn 6.306 5.937 3.904", "Zn 8.318 2.395 3.869", "Zn 10.389 5.974 3.876", "Cd -0.051 9.676 3.789", "Zn 2.108 -1.134 3.779", "Cd 4.177 9.637 3.868", "Zn 6.250 -1.169 3.877", "Cd 8.306 -4.871 3.854", "Cd 10.333 -1.146 3.742", "Cd 0.079 2.384 3.774", "Cd 2.176 6.018 3.796", "Se 4.057 2.491 6.309", "Se 6.229 6.132 6.361", "Se 8.385 2.309 6.349", "Se 10.256 5.930 6.350", "Se -0.149 9.727 6.431", "Se 2.089 -1.210 6.215", "Se 4.331 9.581 6.520", "Se 6.433 -1.309 6.348", "Se 8.309 -4.920 6.499", "Se 10.365 -1.128 6.374", "Se 0.132 2.539 6.422", "Se 2.216 6.048 6.445", "Cd -0.062 -0.006 7.135", "Zn 2.128 3.716 7.260", "Cd 4.250 -0.018 7.112", "Cd 6.254 3.637 7.219", "Zn 8.374 -0.014 7.220", "Zn 10.299 3.597 7.242", "Cd 0.028 7.254 7.315", "Cd 2.112 10.809 7.248", "Zn 4.210 7.234 7.280", "Zn 6.361 -3.628 7.267", "Zn 8.287 7.160 7.201", "Cd 10.424 -3.573 7.324", "Se -0.002 -0.067 9.756", "Se 2.059 3.813 9.746", "Se 4.192 -0.023 9.735", "Se 6.139 3.748 9.867", "Se 8.488 -0.020 9.703", "Se 10.194 3.517 9.735", "Se 0.003 7.288 9.949", "Se 2.111 10.674 9.880", "Se 4.036 7.203 9.753", "Se 6.500 -3.542 9.732", "Se 8.308 7.067 9.659", "Se 10.497 -3.435 9.958", "Cd 2.087 1.302 10.577", "Zn 4.092 4.910 10.644", "Cd 6.334 1.216 10.609", "Zn 8.233 4.798 10.601", "Zn 10.429 1.207 10.628", "Cd -0.103 11.894 10.641", "Zn 2.074 8.376 10.711", "Cd 4.271 -2.476 10.681", "Cd 6.230 8.403 10.615", "Zn 8.432 -2.292 10.660", "Cd 10.371 -6.007 10.577", "Zn 0.045 4.941 10.684", "Se 2.084 1.160 13.202", "Se 4.071 4.958 13.129", "Se 6.258 1.070 13.231", "Se 8.120 4.884 13.069", "Se 10.535 1.198 13.116", "Se -0.004 11.840 13.274", "Se 2.089 8.444 13.196", "Se 4.361 -2.554 13.314", "Se 6.107 8.361 13.265", "Se 8.390 -2.205 13.147", "Se 10.367 -6.043 13.196", "Se 0.038 4.998 13.149", "Cd 4.187 2.476 14.060", "Zn 6.123 6.018 14.013", "Cd 8.372 2.421 14.026", "Cd 10.346 5.916 14.063", "Zn 0.033 9.526 14.064", "Cd 2.157 -1.317 14.101", "Zn 4.119 9.552 14.073", "Zn 6.300 -1.225 14.066", "Cd 8.253 -4.711 13.995", "Zn 10.481 -1.119 13.964", "Cd -0.027 2.504 14.001", "Zn 2.066 6.119 14.020", "Se 4.288 2.351 16.697", "Se 6.065 5.933 16.507", "Se 8.355 2.565 16.660", "Se 10.442 5.836 16.689", "Se -0.004 9.595 16.563", "Se 2.226 -1.338 16.743", "Se 4.018 9.519 16.535", "Se 6.174 -1.121 16.525", "Se 8.310 -4.810 16.617", "Se 10.552 -1.106 16.449", "Se 0.006 2.405 16.618", "Se 2.035 6.124 16.500", "Cd 0.054 -0.054 17.519", "Cd 2.138 3.663 17.490", "Zn 4.183 0.000 17.454", "Zn 6.265 3.629 17.422", "Cd 8.370 0.037 17.426", "Zn 10.478 3.517 17.448", "Zn 0.020 7.263 17.400", "Zn 2.049 10.723 17.415", "Zn 4.080 7.190 17.340", "Cd 6.125 -3.600 17.423", "Cd 8.261 7.122 17.430", "Cd 10.415 -3.530 17.546", "Se 0.012 0.139 20.151", "Se 1.943 3.589 20.123", "Se 4.055 0.099 19.918", "Se 6.286 3.625 19.872", "Se 8.452 -0.102 20.070", "Se 10.470 3.418 19.904", "Se -0.018 7.165 19.912", "Se 2.078 10.679 19.882", "Se 4.043 7.265 19.813", "Se 6.352 -3.518 20.048", "Se 8.503 7.266 20.062", "Se 10.412 -3.600 20.198"]}, "run_times": ["r²SCAN relaxation of the perfect crystal, in the DFT code (2 atoms): 9 s on 8 vCPUs (AMD EPYC).", "r²SCAN relaxation and single point of the perfect alloy, in the DFT code, 3 runs (144 atoms): 1,343 to 2,528 s each on 16 vCPUs (AMD EPYC 9755, Intel Xeon).", "r²SCAN relaxation and single point of the alloy, slipped on one plane, in the DFT code, 54 runs (144 atoms): 814 to 3,546 s each on 16 vCPUs (AMD EPYC, AMD EPYC 9755, Intel Xeon, Intel Xeon 6975P-C).", "HSE06 single points on r²SCAN's structures, in the DFT code (144 atoms): 343 s on one H100.", "PBEsol search for the perfect crystal's volume, in the DFT code (2 atoms): 4 s on 8 vCPUs (AMD EPYC).", "PBEsol single points on r²SCAN's structures, in the DFT code, 19 runs (144 atoms): 167 to 624 s each on 16 vCPUs (AMD EPYC, Intel Xeon)."]}